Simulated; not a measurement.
{"formula": "YMgPt4Ga2", "space_group": "R-3m", "property": "optical response and colour of a metal", "method": {"name": "r²SCAN", "program": "dft", "known_error": "In our tests on 21 metals, its reflectance near 633 nm missed the measured one by 4 percentage points in the median, but by 19 to 28 in copper, TiN and AuAl₂, and in an earlier test by 38 in VN."}, "notes": ["The spectrum is that of independent particles, without local fields or spin–orbit coupling. The free electrons' damping isn't calculated, but taken as 0.1 eV. The transitions between bands are smeared by 0.1 eV, and their lifetimes, which would smooth peaks and dips, are left out.", "A reflectance is a flat surface's at normal incidence, and the colour is that of its mirror reflection in daylight. They and ε are means over polarisations. The film is free-standing and has that mean ε, and the sunlight is AM1.5G. The sphere is far smaller than the wavelength, and a value for a range is a mean over photon energy.", "The lowest plasmon is taken as the first energy at which ε₁ rises through zero with an ε₂ under 2, or under 5 if that zero is sharp. The strongest peak of energy loss can lie far higher. Over 8 eV ε₁ often grazes zero, so the plasmon can be many eV wide, and another zero could have counted. Its energy hasn't been tested against measurement."], "values": {"unscreened_plasma_energy_of_free_electrons_eV": 5.28, "least_unscreened_plasma_energy_over_polarisations_eV": 3.79, "polarisation_of_plasmon_and_onset": "across c", "lowest_plasmon_eV": 13.04, "interband_onset_eV": null, "reflectance_percent": {"450 nm": 51, "550 nm": 64, "633 nm": 67, "650 nm": 68}, "permittivity_at_633_nm": {"ε1": -10, "ε2": 17}, "interband_ε2": {"0.5 eV": 74, "0.75 eV": 58, "1 eV": 44, "1.25 eV": 38, "1.5 eV": 25, "2 eV": 17, "3 eV": 8.3, "5 eV": 6.2}, "plasmonic_quality_−ε1/ε2_at_633_nm": 0.6, "colour_CIELAB": {"L*": 84, "a*": -2, "b*": 11, "C*": 11}, "sunlight_absorbed_by_an_opaque_piece_percent": 33, "daylight_through_a_10_nm_film_percent": 29, "width_of_hyperbolic_range_eV": 0.0, "absorption_of_a_small_sphere_in_water_um2_per_um3": {"400 to 700 nm": 24, "700 to 1350 nm": 3.6}, "mean_interband_ε2_from_800_to_2500_nm": 47}, "structure": {"cell": {"a": 4.306, "c": 25.419}, "sites": [["Y", "3a", 0, 0, 0], ["Mg", "3b", 0, 0, 0.5], ["Pt", "6c", 0, 0, 0.1313], ["Pt", "6c", 0, 0, 0.4001], ["Ga", "6c", 0, 0, 0.2434]], "relaxed_in": "r²SCAN", "starting_structure": "a calculated one from the Alexandria database"}, "ground_state": {"method": "r²SCAN", "program": "dft", "energy_above_hull_meV_per_atom": 91, "magnetic_order": "none"}, "notes_on_the_results": {"notes": ["The free electrons' plasma energy is 5.28 eV (5.9 across c and 3.8 along c). The plasmon is given for light polarised across c, where the crystal conducts best. That polarisation's ε₁ first rises through zero at 3.45 eV, but with an ε₂ of 6.6 that is too damped to count as a plasmon. The lowest zero that is sharp, or has little loss, is the plasmon at 13.04 eV.", "Up to 8 eV, the mean ε₂ of the transitions between bands has local peaks of 80 at 0.6 eV and 9.2 at 4.5 eV. For light polarised across c, the ε₂ of the transitions between bands is already over 1 at 0.3 eV, the lowest energy that is looked at, so no onset is given. A clear window, in which it stays under 1 just above the plasmon, is looked for only where the plasmon lies under 5 eV.", "At 633 nm, depending on the polarisation, it reflects 70% across c and 61% along c, a contrast of 9 points.", "Between 0.5 and 5 eV, a small sphere of it in water absorbs with its most prominent peak at 3.44 eV, where its cross-section for each volume is 48 μm² per μm³ and ε is −3.5 + 6.3i for the polarisation that absorbs most. By 5 eV that cross-section has risen further, to 74. The sphere's plasmon needs ε₁ near −3.5 and a small ε₂.", "From 5.70 eV to 7.68 eV, ε₁ is negative for one polarisation and positive for another, and that is the widest of several such stretches. But to count as hyperbolic it has to be larger in size than ε₂ in both, and no such range is 0.05 eV wide. Within that stretch it comes nearest at 7.04 eV, where ε is −0.72 + 5.1i across c and 0.71 + 5.0i along c."]}, "run_times": {"this_property": ["r²SCAN single point with independent-particle optics (8 atoms, 400 k-points, 127 bands, k·p interpolation between the k-points): 98 s on 4 vCPUs (Intel Xeon)."]}}